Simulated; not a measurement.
{"material": "amorphous Al₀.₆Sc₀.₄O₁.₂₉N₀.₁₄ on GaN", "family": "amorphous insulators on GaN and silicon carbide", "design": {"channel": "GaN", "host": "Al", "guest": "Sc", "share": 0.4, "nitrogen": 0.1}, "what": "band alignment of amorphous Al₀.₆Sc₀.₄O₁.₂₉N₀.₁₄ on GaN(0001)", "method": "The line-up is the mean of 10 stacks in r²SCAN, and the insulator's edges are the median of 6 vibrating cells in dielectric-dependent PBE0. All were quenched with the learned potential PET-MAD. The channel's edges are HSE06's, with spin–orbit coupling. The code is our DFT code, but for the channel's lattice and spin–orbit shift and the permittivity, which are VASP's. The interfaces are abrupt, with no interlayer. A stack has a gap if r²SCAN gives it over 0.3 eV at its one k-point. The others are averaged in, and the barriers are unsound if they are the majority. VASP is version 6.6.1, in our patched build r9 for the channel, and our patched build r10 for the permittivity. Stacks and cells of the glass are tested by their structures, with limits of our own, and those that fail are left out of the means. A stack fails if no chain of bonds leads through its insulator, if it holds a molecule of N₂, or if it partly crystallised. A cell of the glass fails for either of the last two reasons, and also counts as partly crystallised if neighbouring cations' bond-order vectors q₆ overlap by over 0.5 on average. One with a bond between two anions is also run in r²SCAN on 2×2×2 k-points, and fails unless it has a gap of at least 0.5 eV there. Any that fail several tests are counted under only one. The method's own check against measurements was made without these tests. In 1 of the 6 cells of the glass that count, the conduction edge passes over a different number of empty levels in the snapshot than at rest, so its shift with the vibrations is partly a change of level. PET-MAD gives forces in two ways, as the gradient of its energy and by a quicker direct prediction, which needn't agree with it. The glass alone was quenched with the gradient. The stacks, and the glasses in the method's own check against measurements, were quenched with the direct forces. On average, the middles of the stacks' films are 92% as dense as the glass. The optical permittivity is from r²SCAN in VASP.", "check_against_measurements": {"summary": "Barriers for holes were compared with 18 photoemission values from three groups, mostly of simple oxides on GaN. A change of insulator within one group's values was 0.63 eV off, against 1.03 eV for predicting no change, but among the metal oxides alone it was hardly better than predicting no change. Barriers for electrons failed the same check (1.6 eV off, no better than no change), and oxynitrides, the interface's own dipole and the other properties are unchecked.", "properties": {"barrier for holes": {"bar": "missed, with an error in a change of 0.63 eV, where 0.5 was allowed and predicting no change gives 1.03", "least_change_taken_as_resolved": "0.65 eV"}}, "failed": {"barrier for electrons": "an error in a change of 1.63 eV, against a bar of 0.50 and 1.60 for predicting no change"}}, "known_limit": "Against 12 measured cases on GaN and SiC, ten of this method's conduction edges were within about 0.8 eV, as often high as low. MgO's was about 3 eV too low, and that of an oxide of Al and Ti 1.5 eV too high. So a change in the barrier for electrons between insulators was no better than predicting none.", "caveats": ["By our own rule, a cell is partly crystallised if its cations' strongest Bragg peak is over half a perfect crystal's. Glassy ones have 0.15 to 0.4 of it, and some lie between.", "The hybrid's gaps of these glasses can miss those of real films by about 2 eV either way. Silica's is 9.9 eV against a measured 8.9 (Afanas'ev and Stesmans, 2000), and MgO's barriers on GaN are 2.3 eV for holes and 0.1 for electrons, against a measured 1.2 and 2.8 (Supardan and colleagues, 2019)."], "against_photoemission": "This very pair wasn't compared. In the check's Al₂O₃ on GaN, the insulator's conduction edge over the channel's valence edge is 0.13 eV above the median of 3 series of measurements (whose values span 0.8 eV), and the barrier for holes is within 0.1 eV of the median of 2 series of measurements (whose values span 0.8 eV). In the check's Al₀.₆₄Ti₀.₃₆O₁.₆₈ on GaN, the insulator's conduction edge over the channel's valence edge is 1.55 eV above one group's measured value, and the barrier for holes is 0.66 eV above one group's measured value. Nitrogen moves the valence edge, and this design may miss by another amount.", "percent_of_stacks_with_a_gap": 100.0, "channel_gap_ev": 3.154, "values": {"electron_barrier_ev": 2.17, "hole_barrier_ev": 0.48, "insulator_gap_ev": 5.804, "density_g_cm3": 3.265, "optical_permittivity": 3.489}, "standard_errors_of_sampling": {"electron_barrier_ev": 0.115, "hole_barrier_ev": 0.121, "insulator_gap_ev": 0.153, "density_g_cm3": 0.026, "optical_permittivity": 0.023}, "tests_of_the_structures": {"stacks": {"calculated": 10, "passed": 10}, "cells_of_the_glass": {"calculated": 6, "passed": 6}}, "definitions": "The barrier for holes is the channel's valence edge less the insulator's, and that for electrons is the insulator's conduction edge less the channel's. By our own rule, the glass's valence edge passes over one filled level for every 20 anions, which in oxides usually puts it 0.2 to 0.7 eV under the highest, and with nitrogen can put it further. Its conduction edge passes over up to as many empty levels that are spread over fewer than ten atoms.", "run_times": ["r²SCAN and HSE06 on the channel's crystal in our DFT code (4 atoms): 11 s on 16 vCPUs (Intel Xeon).", "melt and quench of the insulator on the channel with PET-MAD, 10 runs (298 atoms): 1,165 to 2,798 s each on 16 vCPUs (AMD EPYC).", "r²SCAN relaxation of the stack in our DFT code, 10 runs (388 atoms): 379 to 977 s each on 16 vCPUs (AMD EPYC, Intel Xeon).", "melt, quench and vibrations of the glass with PET-MAD, on its energy's gradient, 6 runs (119 atoms): 4,737 to 4,885 s each on 4 vCPUs (AMD EPYC).", "r²SCAN relaxation of the glass in our DFT code, 6 runs (119 atoms): 87 to 179 s each on 16 vCPUs (AMD EPYC, Intel Xeon).", "levels of the glass in our DFT code, once with HSE06 and twice with dielectric-dependent PBE0, 6 runs (119 atoms): 239 to 469 s each on 16 vCPUs (AMD EPYC)."]}